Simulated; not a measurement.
{"formula": "CaIn2Bi2", "space_group": "P6_3/mmc", "property": "electron–phonon coupling and superconductivity", "method": {"name": "An attempt at harmonic phonons and their coupling to the electrons by linear response in PBEsol, with spin–orbit coupling", "program": "dft", "known_error": "In our tests on 11 heavy superconductors it gave 0.4 to 3.4 times the measured transition temperatures, and typically 0.8 times."}, "notes": ["The second relaxation and the linear response have no dispersion forces.", "The second relaxation has no spin–orbit coupling.", "It's in PBEsol since we don't run r²SCAN's linear response with spin–orbit coupling."], "values": {"electron_phonon_coupling_lambda": null, "superconducting_temperature_K": null}, "structure": {"cell": {"a": 4.577, "c": 18.593}, "sites": [["Ca", "2a", 0, 0, 0], ["In", "4f", "1/3", "2/3", 0.1747], ["Bi", "4f", "1/3", "2/3", 0.6044]], "relaxed_in": "r²SCAN+rVV10", "starting_structure": "a calculated one, made by putting other elements into a structure from the Materials Project or the Crystallography Open Database and relaxing it with the learned potential PET-OMat"}, "ground_state": {"method": "r²SCAN+rVV10", "program": "dft", "energy_above_hull_meV_per_atom": 3, "magnetic_order": "none"}, "notes_on_the_results": {"notes": ["No value is given. In PBEsol it has an imaginary harmonic phonon, of 1.4i meV at q = (0.5, 0, 0) in the reciprocal axes of the cell that is given, which is small enough to be an error of the meshes or the functional. In that phonon, In has 51% of the atoms' mean square displacement, Bi 26% and Ca 22%. That displacement is 73% along c and 27% in the plane of a and b. Of the mean square motion between In and its nearest neighbours (In and Bi), nearly all is across the bonds. There were 2 runs, in which the phonons' mesh, the k-points and the Fermi surface's mesh stood for supercells of the following widths. At 14, 28 and 83 Å, some phonons came out imaginary between the calculated wavevectors. At 18, 37 and 110 Å, a calculated phonon was imaginary, at 1.4i meV. No larger mesh was tried, by our limits on a calculation's memory and time. For the linear response, the crystal was first relaxed again in PBEsol, where its volume is 0.5% smaller.", "The remaining notes are on the crystal's structure and ground state.", "Spin–orbit coupling takes the ground state's density of states at the Fermi level from 0.05 to 0.10 per eV per atom."]}, "run_times": {"this_property": ["PBEsol single point, 2 runs (10 atoms): 10 s (50 k-points) and 20 s (363 k-points) on 4 vCPUs (Intel Xeon).", "PBEsol relaxation, 2 runs (10 atoms): 21 s (128 k-points, 4 steps) and 46 s (98 k-points, 7 steps) on 4 vCPUs (Intel Xeon).", "PBEsol+SOC DFPT electron–phonon coupling with its ground state, Boltzmann resistivity and Eliashberg equations, completed despite an imaginary phonon, 2 runs (10 atoms): 63 min (128 k-points, 16-point q-mesh, 3,456-point fine k- and q-mesh) and 78 min (72 k-points, 9-point q-mesh, 1,944-point fine k- and q-mesh) on 60 vCPUs (Intel Xeon).", "Together these used 141 vCPU-hours."]}}